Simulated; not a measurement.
{"formula": "Ga2V4O9", "space_group": "C2/c", "property": "electronic permittivity and Born charges", "method": {"name": "HSE06 perturbation theory, with the ions held, on the structure from r²SCAN+U (U = 1 eV on V), in its magnetic order", "program": "dft", "known_error": "In our tests of HSE06 on 15 magnetic insulators, beside four in which it gave no value or didn't finish, the electronic permittivity was typically 6% from the measured one, and no crystal's mean error was much over 10%, except in two compounds of Eu, whose values were 20 and 51% too high."}, "notes": ["The indices and the reflectance, at normal incidence, hold well below the gap and above the vibrations, and the polarisability is by Clausius and Mossotti's relation. A single permittivity is a mean over directions, and the single index and the reflectance follow from the mean electronic permittivity. The principal indices are listed lowest first, and the birefringence is their spread.", "Tensors have x along a and y in the plane of a and b, and a Born tensor is that of the atom at its site's listed position, with a row for each direction of the field. An element's sites are numbered in the structure's order.", "The structure's stability wasn't tested in HSE06.", "The remaining notes are on the crystal's structure and ground state.", "In our tests on oxides, the gap in r²SCAN with a U missed measured ones by 0.5 eV on average, and was about as often too wide as too narrow.", "r²SCAN+U can choose the wrong magnetic order, or give one to a crystal that really has none.", "With a U, an order of the d orbitals can distort a crystal far more than it really does."], "caution": "Some of these results are doubtful; see the notes after them.", "values": {"electronic_permittivity": 4.95, "refractive_index": 2.23, "principal_refractive_indices": [2.172, 2.234, 2.269], "birefringence": 0.097, "reflectance_below_the_gap": 0.144, "electronic_polarisability_Å3_per_formula_unit": 20.4, "electronic_permittivity_tensor": [[4.99, 0, 0], [0, 5.15, 0], [0, 0, 4.72]], "born_charges_e": [{"site": "Ga", "mean": 3.48, "tensor": [[3.5, -0.11, -0.02], [-0.12, 3.54, -0.18], [0.07, 0, 3.42]]}, {"site": "V1", "mean": 3.7, "tensor": [[3.69, 0.05, 0.09], [0.01, 3.93, 0.01], [0.17, 0.21, 3.48]]}, {"site": "V2", "mean": 3.57, "tensor": [[3.65, 0.15, -0.06], [-0.2, 3.66, -0.03], [-0.14, 0.15, 3.41]]}, {"site": "O1", "mean": -2.51, "tensor": [[-2.85, 0, -0.96], [0, -2.48, 0], [-0.96, 0, -2.21]]}, {"site": "O2", "mean": -2.28, "tensor": [[-2.71, 0.16, 0.58], [-0.08, -1.83, -0.33], [0.57, -0.53, -2.3]]}, {"site": "O3", "mean": -2.5, "tensor": [[-2.44, -0.01, 0.35], [0, -2.77, -0.78], [0.26, -0.87, -2.3]]}, {"site": "O4", "mean": -2.41, "tensor": [[-2.19, 0.32, -0.62], [0.34, -2.74, 0.13], [-0.58, 0.05, -2.3]]}, {"site": "O5", "mean": -2.31, "tensor": [[-2.07, 0.23, 0.15], [0.41, -2.55, 0.55], [0.13, 0.72, -2.31]]}]}, "structure": {"cell": {"a": 8.75, "b": 5.021, "c": 13.68, "beta": 90.66}, "sites": [["Ga", "8f", 0.0005, 0.0048, 0.1468], ["V", "8f", 0.1652, 0.4918, 0.8135], ["V", "8f", 0.1646, 0.4995, 0.517], ["O", "4e", 0, 0.3004, 0.25], ["O", "8f", 0.0105, 0.3384, 0.9156], ["O", "8f", 0.1514, 0.1473, 0.7529], ["O", "8f", 0.1656, 0.2014, 0.4157], ["O", "8f", 0.179, 0.1506, 0.0842]], "relaxed_in": "r²SCAN+U (U = 1 eV on V)", "starting_structure": "a calculated one from the Alexandria database"}, "ground_state": {"method": "r²SCAN+U", "program": "dft", "energy_above_hull_meV_per_atom": 34, "magnetic_order": "antiferromagnetic"}, "notes_on_the_results": {"notes": ["Where the gap without exact exchange is narrow or closed, as it is here, HSE06's electronic permittivity can be far off.", "The remaining notes are on the crystal's structure and ground state.", "The crystal's relaxation began in space group P-3c1 with 30 atoms in the primitive cell, and didn't keep that symmetry.", "Against the structure on which the magnetic orders were first compared, the lowest one's relaxation shifts atoms by up to 0.05 Å."]}, "run_times": {"this_property": ["HSE06 single point (60 atoms, 16 k-points, spin-polarised): 2.1 h on 16 vCPUs (AMD EPYC).", "HSE06 DFPT permittivity and Born charges with their ground state (60 atoms, 16 k-points, further k-points of its own for the field's response, spin-polarised): 34 min on 32 vCPUs (AMD EPYC).", "Together these used 52 vCPU-hours."]}}